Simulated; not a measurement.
{"formula": "TlBe2MoF8", "space_group": "R-3", "property": "relaxed structure and formation energy", "method": {"name": "r²SCAN+U (U = 2.7 eV on Mo)", "program": "our DFT code", "known_error": "On oxides and halides with a U in our tests, it missed measured formation enthalpies by 0.03 eV per atom and volumes by 1% on average. Its competing phases and elements may have used any of our builds. Put on one zero, their energies agreed within 0.13 meV per atom in nine of ten, but about one magnetic run in fifty ended in another state."}, "notes": ["A learned potential took the relaxation's first steps, and DFT finished it. No distortion of lower symmetry was looked for, except any that an order of spins or orbitals brings, so the crystal may be unstable against one.", "The values with spin–orbit coupling rest on a further run, with no atom moved and the spins started along c. All the others leave it out. In our tests on six compounds, our DFT code and VASP differed by 0.01 eV per atom on average in the coupling's effect on the formation energy.", "The hull is built from a list of measured and predicted phases of these elements, in the same method. Most of those were relaxed by a learned potential and then loosely by DFT, which in a few left the potential's cell as it was.", "The energies of the metals with a U, and of O₂, F₂ and Cl₂, each have a shift that is fitted to measured formation enthalpies.", "In our tests on fluorides of Cr and Co, the method favoured the metal's higher valence by about 0.2 eV per metal atom, which bears on the energy above the hull.", "A label such as F1 counts that element's sites, in the structure's order.", "The formation energy is relative to hcp Tl, hcp Be, Mo's fitted energy and F₂'s fitted energy.", "Our list of phases has no other structure of this formula, so none was compared.", "The gap in r²SCAN+U may be too narrow, but a U on Mo or W can also open a gap in a crystal that is really a metal.", "r²SCAN+U can choose the wrong magnetic order, or give one to a crystal that really has none."], "caution": "Some of these results are doubtful; see the notes after them.", "structure": {"cell": {"a": 4.872, "c": 24.49}, "sites": [["Tl", "3a", 0, 0, 0], ["Be", "6c", 0, 0, 0.2414], ["Mo", "3b", 0, 0, 0.5], ["F", "6c", 0, 0, 0.302], ["F", "18f", 0.0255, 0.3762, 0.884]], "relaxed_in": "r²SCAN+U (U = 2.7 eV on Mo)", "before_relaxation": {"source": "a calculated one from the Alexandria database", "space_group": "R-3", "cell": {"a": 5.015, "c": 24.711}, "sites": [["Tl", "3a", 0, 0, 0], ["Be", "6c", 0, 0, 0.2416], ["Mo", "3b", 0, 0, 0.5], ["F", "6c", 0, 0, 0.3021], ["F", "18f", 0.0266, 0.3869, 0.8842]]}}, "values": {"formation_energy_eV_per_atom": -3.023, "energy_above_hull_meV_per_atom": 7, "band_gap_eV": 4.84, "gap_is_direct": false, "least_direct_gap_eV": 4.87, "density_g_per_cm3": 4.65, "volume_Å3_per_atom": 13.98, "magnetic_order": "ferromagnetic", "kind_of_order_is_decided_in_this_method": false, "net_moment_μB_per_formula_unit": 3.0, "formation_energy_with_spin_orbit_eV_per_atom": -3.005, "band_gap_with_spin_orbit_eV": 4.63, "dimensions_of_bonding": 3, "is_polar": false, "nearest_neighbours_Å": {"Be–F": 1.48, "Mo–F": 2.07, "Tl–F": 2.92}, "neighbours": {"Tl": "12 F (6 at 2.92 and 6 at 3.35 Å)", "Be": "4 F (1 at 1.48 and 3 at 1.57 Å) [BeF₄ tetrahedron]", "Mo": "6 F at 2.07 Å [MoF₆ octahedron]", "F1": "1 Be at 1.48 Å and 3 Tl at 2.92 Å", "F2": "1 Be at 1.57 Å, 1 Mo at 2.07 Å and 1 Tl at 3.35 Å"}, "shortest_distances_of_other_pairs_Å": {"Be–Mo": 3.36, "Tl–Be": 3.6}, "lowest_mixture_of_other_formulas": [{"formula": "TlBeF3", "space_group": "Pnma", "share_of_atoms": 0.417, "formation_energy_eV_per_atom": -2.925, "structure_is_from": "Alexandria"}, {"formula": "MoF3", "space_group": "R-3c", "share_of_atoms": 0.333, "formation_energy_eV_per_atom": -2.795, "structure_is_from": "the Materials Project"}, {"formula": "BeF2", "space_group": "P3_121", "share_of_atoms": 0.25, "formation_energy_eV_per_atom": -3.517, "structure_is_from": "the Materials Project"}], "energy_above_that_mixture_meV_per_atom": 7}, "notes_on_the_results": {"notes": ["The lowest orders that were compared lie within 1 meV per magnetic atom of each other, so in this method the crystal would order only below about 10 K, if at all, unless other pairs of spins couple more strongly.", "Through its 12 F, Tl shares edges with 6 Tl and 6 Be, and corners with 6 Mo. Through its 4 F, Be shares edges with 3 Tl, and corners with 3 Mo. Through its 6 F, Mo shares corners with 6 Tl and 6 Be.", "The magnetic order is undecided, since the lowest states are too close to rank with confidence.", "The gap depends on the order: in r²SCAN+U and on the same k-points, another state, with opposed spins and no net moment, has a gap that is 0.10 eV wider.", "Occupations of the d shells' natural orbitals, out of 1 for each spin, with U = 2.7 eV on Mo: Mo, majority 0.98 × 3, 0.22 × 2 and minority 0.19 × 2, 0.09, 0.08 × 2.", "The band gap is indirect, from Γ to the zone-boundary point k = (0, 0, 1.5). Both edges of the gap belong to the majority spin. The least direct gap within one spin lies at the zone-boundary point k = (0, 0, 1.5). Here k is in the reciprocal axes of the conventional cell."]}, "run_times": {"relaxation_and_ground_state": ["The learned potential PET-MAD, first guess at the structure, which DFT may not use (12 atoms): 17 s on 4 vCPUs (Intel Xeon).", "Our DFT code, r²SCAN+U single point, 5 runs (spin-polarised): from 11 s (12 atoms, 64 k-points) to 26 s (24 atoms, 16 k-points, light settings) on 4 vCPUs (Intel Xeon), summing to 1.7 min.", "Our DFT code, r²SCAN+U relaxation, 3 runs (spin-polarised): from 12 s (12 atoms, 64 k-points, 7 steps) to 37 s (24 atoms, 128 k-points, 2 steps) on 16 vCPUs (Intel Xeon), summing to 67 s.", "Our DFT code, r²SCAN+U single point (12 atoms, 32 k-points, light settings): 12 s on 4 vCPUs (Intel Xeon).", "Our DFT code, r²SCAN+U single point with band energies, 2 runs (12 atoms, 256 k-points, spin-polarised): 8 s (bands at 6 k-points) and 17 s (bands at 79 k-points) on 16 vCPUs (Intel Xeon).", "Our DFT code, r²SCAN+U single point with band energies (12 atoms, 32 k-points, bands at 13 k-points, spin-polarised): 12 s on 4 vCPUs (Intel Xeon).", "Our DFT code, r²SCAN+U+SOC single point with band energies, 2 runs (12 atoms, 32 k-points): 11 s (with a search for the band edges over many further k-points) and 14 s (bands at 13 k-points) on 16 vCPUs (Intel Xeon).", "Together these used 41 vCPU-minutes."]}}